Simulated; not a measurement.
{"material": "Hf0.5Zr0.5O2 with Gd on 12.5% of the cation sites and Ta on 12.5% of the cation sites, stress-free", "wanted": "its permittivity, stiffness and piezoelectric constants", "series": ["Hf0.5Zr0.5O2 with 4 X on cation sites and 4 Ta on cation sites, in a cell of 32 formula units, stress-free: the element X changes", "Hf0.5Zr0.5O2 with n Gd on cation sites and n Ta on cation sites, in a cell of 32 formula units, stress-free: the number n changes", "Fluorite oxides with 4 Gd on cation sites and 4 Ta on cation sites, in a cell of 32 formula units, stress-free: the host changes"], "method": "Plane-wave PAW DFT in our DFT code, at 0 K, in a neutral periodic cell of 32 formula units, Hf12Zr12Gd4Ta4O64, with a smooth cutoff centred at 570 eV (510 in HSE06). Structures were searched with the learned potential PET-MAD, and relaxed on the forces of r²SCAN+rVV10. The cations are in one fixed quasi-random arrangement. The search for the tetragonal phase leans against forms in which Hf and Zr lose their eighth bond, so such a form can lie lower. The cell's edges are relaxed and its angles held, but for the monoclinic one. The 4f shell of Gd is held in the core. Values in r²SCAN, PBEsol, LDA and HSE06 are each relaxed again in that functional, on its own lattice. Gaps are between the last filled and the first empty level on four k-points that include Γ, after a search for lower electronic states. Optical permittivities and Born charges are by perturbation theory, on k-points that our DFT code refines. The ions' harmonic response, the stiffness and the Berry phases are by finite differences on the k-point (¼, ¼, ¼), and in HSE06 on those four points.", "definitions": "Permittivities are relative and at fixed strain, stiffnesses are at fixed field, and piezoelectric constants are the proper ones. All are those of one domain, with no part from moving walls, hopping defects or a change of phase. Axes 1, 2 and 3 are x, y and z, which lie along or near each cell's a, b and c. In the polar phase a is the long axis, and c points along the polarisation as counted from the fluorite structure. The tetragonal phase has a cell like the fluorite's, and its fourfold axis is that of its largest shift, which is usually a. d33f is along c, with the plane across it clamped. A mean is a third of the trace. The effective polar frequency is that at which one vibration with all the Born charges' strength would give the ions' part of the permittivity. The shifts are means along axis 3, for a field or a strain along it, and linearity is tested only there. Coordinations are Hoppe's effective ones.", "known_errors": ["Mean errors of r²SCAN+rVV10 against measurements at room temperature, with marks that were set beforehand: monoclinic and polar fluorites' static permittivity, 17% on 4 values (mark 25%); bulk yttria-stabilised zirconia's static permittivity, 21% on 4 values (mark 20%) and 44% on 1 change with doping, which misses; doped tetragonal and cubic films' static permittivity, 41% on 6 values (mark 25%), which misses; yttria-stabilised zirconia's optical permittivity, 9% on 1 value (mark 10%).", "For HfO2 and its alloys alone, the sizes were off by these amounts: static permittivity −31 to +145% (8 values).", "For ZrO2 and its alloys alone, the sizes were off by these amounts: static permittivity −11 to +27% (6 values); optical permittivity +9% (1 value).", "Laboratories differ by up to about half on these permittivities. Stiffnesses, piezoelectric constants, strained films and uncompensated vacancies weren't checked against measurements.", "Against denser k-meshes, in one or two doped cells, the semilocal permittivities, stiffnesses and e33 moved by 0.2% at most, and the shears' e by under 2%, but the one k-point splits tetragonal HfO2's two equal principal values by up to 6%.", "In 16 polar cells VASP, along our DFT code's patterns of shifts, differed on average by 2.9% in the ions' part of ε33, 3.7% in e33 and 0.6% in C33.", "In 3 doped hafnias, the standard deviation between two or three quasi-random arrangements was 0 to 2% in the monoclinic phase's mean static permittivity, 1 to 5% in the polar one's, 18 to 39% in the tetragonal one's and 7 to 43% in e33.", "In 5 doped zirconias, the standard deviation between two or three quasi-random arrangements was 0 to 1% in the monoclinic phase's mean static permittivity, 1 to 10% in the polar one's, 2 to 7% in the tetragonal one's and 3 to 32% in e33."], "doubts": ["Some of these results are doubtful; see the notes after them."], "phases": {"polar orthorhombic (Pca2₁)": {"mean_static_permittivity": {"r²SCAN+rVV10": 24.7, "r²SCAN": 26.0, "PBEsol": 26.1, "LDA": 24.3, "HSE06": 25.3}, "static_permittivity_11_22_33": {"r²SCAN+rVV10": [21.3, 27.0, 26.0], "r²SCAN": [21.8, 28.6, 27.6], "PBEsol": [22.6, 29.0, 26.6], "LDA": [21.3, 26.9, 24.6], "HSE06": [21.0, 27.6, 27.2]}, "mean_optical_permittivity": {"r²SCAN+rVV10": 4.93, "r²SCAN": 4.9, "PBEsol": 5.37, "LDA": 5.38, "HSE06": 4.57}, "e33_C_per_m2": {"r²SCAN+rVV10": -1.87, "r²SCAN": -1.8, "PBEsol": -1.7, "LDA": -1.87, "HSE06": -1.79}, "e31_C_per_m2": {"r²SCAN+rVV10": -2.05, "r²SCAN": -2.58, "PBEsol": -1.88, "LDA": -1.46, "HSE06": -2.77}, "e32_C_per_m2": {"r²SCAN+rVV10": -1.82, "r²SCAN": -1.93, "PBEsol": -1.67, "LDA": -1.59, "HSE06": -1.89}, "e15_C_per_m2": {"r²SCAN+rVV10": -0.29, "r²SCAN": -0.39, "PBEsol": -0.28, "LDA": -0.18, "HSE06": -0.43}, "e24_C_per_m2": {"r²SCAN+rVV10": 0.75, "r²SCAN": 0.72, "PBEsol": 0.78, "LDA": 0.81, "HSE06": 0.61}, "d33_pm_per_V": {"r²SCAN+rVV10": -3.3, "r²SCAN": -2.7, "PBEsol": -3.0, "LDA": -3.9, "HSE06": -2.6}, "d31_pm_per_V": {"r²SCAN+rVV10": -4.1, "r²SCAN": -7.2, "PBEsol": -3.8, "LDA": -1.6, "HSE06": -8.9}, "d32_pm_per_V": {"r²SCAN+rVV10": -2.2, "r²SCAN": -2.1, "PBEsol": -2.1, "LDA": -2.1, "HSE06": -1.7}, "d15_pm_per_V": {"r²SCAN+rVV10": -3.4, "r²SCAN": -5.3, "PBEsol": -3.5, "LDA": -2.0, "HSE06": -6.3}, "d24_pm_per_V": {"r²SCAN+rVV10": 8.7, "r²SCAN": 8.7, "PBEsol": 9.8, "LDA": 9.4, "HSE06": 7.2}, "d33f_pm_per_V": {"r²SCAN+rVV10": -5.27, "r²SCAN": -5.06, "PBEsol": -4.9, "LDA": -5.27, "HSE06": -4.91}, "C11_C22_C33_GPa": {"r²SCAN+rVV10": [344, 379, 354], "r²SCAN": [301, 373, 358], "PBEsol": [336, 367, 346], "LDA": [381, 387, 355], "HSE06": [284, 380, 368]}, "C23_C13_C12_GPa": {"r²SCAN+rVV10": [123, 101, 137], "r²SCAN": [120, 86, 117], "PBEsol": [123, 105, 137], "LDA": [132, 123, 160], "HSE06": [121, 78, 110]}, "C44_C55_C66_GPa": {"r²SCAN+rVV10": [87, 83, 123], "r²SCAN": [84, 73, 115], "PBEsol": [81, 78, 117], "LDA": [86, 88, 128], "HSE06": [86, 69, 114]}, "Hill_bulk_and_shear_moduli_GPa": {"r²SCAN+rVV10": [199, 104], "r²SCAN": [184, 99], "PBEsol": [197, 99], "LDA": [216, 106], "HSE06": [179, 99]}, "gap_eV": {"r²SCAN+rVV10": 4.07, "r²SCAN": 4.09, "PBEsol": 3.57, "LDA": 3.56, "HSE06": 5.25}, "lattice_constants_A": {"r²SCAN+rVV10": [5.271, 5.071, 5.094], "r²SCAN": [5.291, 5.083, 5.111], "PBEsol": [5.262, 5.065, 5.087], "LDA": [5.214, 5.027, 5.044], "HSE06": [5.285, 5.078, 5.107]}, "what_explains_them_in_r²SCAN+rVV10": {"volume_per_cation_site_A3": 34.04, "density_g_per_cm3": 8.556, "by_element": {"Gd": {"coordination": 6.7, "bond_A": 2.286, "bader_charge_e": 2.2, "mean_born_charge_e": 4.05, "shift_against_O_pm_per_MV_per_cm": 0.98, "shift_against_O_pm_per_percent_of_strain": -1.97}, "Hf": {"coordination": 6.7, "bond_A": 2.135, "bader_charge_e": 2.73, "mean_born_charge_e": 5.27, "shift_against_O_pm_per_MV_per_cm": 0.86, "shift_against_O_pm_per_percent_of_strain": -1.24}, "Zr": {"coordination": 6.7, "bond_A": 2.147, "bader_charge_e": 2.69, "mean_born_charge_e": 5.36, "shift_against_O_pm_per_MV_per_cm": 0.9, "shift_against_O_pm_per_percent_of_strain": -1.26}, "Ta": {"coordination": 6.4, "bond_A": 2.038, "bader_charge_e": 3.03, "mean_born_charge_e": 6.26, "shift_against_O_pm_per_MV_per_cm": 0.81, "shift_against_O_pm_per_percent_of_strain": -1.29}, "O": {"coordination": 3.3, "bond_A": 2.133, "bader_charge_e": -1.34, "mean_born_charge_e": -2.64}}, "largest_shear_stress_that_the_held_shape_leaves_GPa": 0.3, "anions'_mean_polar_shift_A": 0.286, "effective_polar_frequency_per_cm": 292, "ions'_part_of_the_permittivity_33": {"linear": 21.1, "between fields of ±1 MV/cm": 21.1}, "with_the_ions_clamped": {"e33_C_per_m2": 0.64, "C33_GPa": 430}, "ions'_part_of_e33_C_per_m2": {"linear": -2.51, "between strains of ±0.5%": -2.51}}, "second_code": {"method": "VASP 6.6.1, in r²SCAN+rVV10 at 600 eV on a shifted 2×2×2 k-mesh, from its own forces, stresses and Berry phases at our DFT code's structure, with the ions free only along our DFT code's patterns of shifts", "ions'_part_of_the_permittivity_33": {"our DFT code": 21.11, "VASP": 20.54}, "e33_C_per_m2": {"our DFT code": -1.87, "VASP": -1.8}, "C33_GPa": {"our DFT code": 354, "VASP": 358}}}, "tetragonal (P4₂/nmc)": {"mean_static_permittivity": {"r²SCAN+rVV10": 38.5, "r²SCAN": 47.4, "PBEsol": 39.5, "LDA": 34.3, "HSE06": 46.0}, "static_permittivity's_principal_values": {"r²SCAN+rVV10": [23.5, 43.6, 48.5], "r²SCAN": [23.1, 47.0, 72.0], "PBEsol": [25.4, 44.1, 49.2], "LDA": [25.2, 37.8, 39.9], "HSE06": [23.4, 43.5, 71.1]}, "mean_optical_permittivity": {"r²SCAN+rVV10": 4.91, "r²SCAN": 4.88, "PBEsol": 5.35, "LDA": 5.38, "HSE06": 4.57}, "Hill_bulk_and_shear_moduli_GPa": {"r²SCAN+rVV10": [199, 64]}, "gap_eV": {"r²SCAN+rVV10": 4.31, "r²SCAN": 4.34, "PBEsol": 3.78, "LDA": 3.74, "HSE06": 5.48}, "lattice_constants_A": {"r²SCAN+rVV10": [5.119, 5.196, 5.108], "r²SCAN": [5.13, 5.223, 5.12], "PBEsol": [5.111, 5.179, 5.1], "LDA": [5.071, 5.121, 5.06], "HSE06": [5.124, 5.208, 5.113]}, "share_of_Hf_and_Zr_with_eight_bonds_of_those_that_vacancies_allow": {"r²SCAN+rVV10": 0.79, "r²SCAN": 0.75, "PBEsol": 0.79, "LDA": 0.88, "HSE06": 0.71}, "what_explains_them_in_r²SCAN+rVV10": {"volume_per_cation_site_A3": 33.97, "density_g_per_cm3": 8.576, "by_element": {"Gd": {"coordination": 7.8, "bond_A": 2.343, "bader_charge_e": 2.23, "mean_born_charge_e": 4.09, "shift_against_O_pm_per_MV_per_cm": 1.39}, "Hf": {"coordination": 6.8, "bond_A": 2.148, "bader_charge_e": 2.74, "mean_born_charge_e": 5.33, "shift_against_O_pm_per_MV_per_cm": 1.74}, "Zr": {"coordination": 6.6, "bond_A": 2.149, "bader_charge_e": 2.7, "mean_born_charge_e": 5.42, "shift_against_O_pm_per_MV_per_cm": 1.57}, "Ta": {"coordination": 4.9, "bond_A": 1.951, "bader_charge_e": 3.0, "mean_born_charge_e": 6.04, "shift_against_O_pm_per_MV_per_cm": 1.85}, "O": {"coordination": 3.1, "bond_A": 2.134, "bader_charge_e": -1.35, "mean_born_charge_e": -2.65}}, "largest_shear_stress_that_the_held_shape_leaves_GPa": 0.4, "anions'_mean_tetragonal_shift_along_a_b_c_A": [0.11, 0.24, 0.08], "effective_polar_frequency_per_cm": 223, "ions'_part_of_the_permittivity_33": {"linear": 40.2, "between fields of ±1 MV/cm": 40.8}}}, "monoclinic (P2₁/c)": {"mean_static_permittivity": {"r²SCAN+rVV10": 19.7, "r²SCAN": 20.2, "PBEsol": 20.6, "LDA": 19.5, "HSE06": 19.4}, "static_permittivity's_principal_values": {"r²SCAN+rVV10": [15.8, 20.8, 22.6], "r²SCAN": [16.2, 21.1, 23.1], "PBEsol": [16.5, 21.5, 23.7], "LDA": [15.6, 20.4, 22.5], "HSE06": [16.0, 20.0, 22.1]}, "mean_optical_permittivity": {"r²SCAN+rVV10": 4.8, "r²SCAN": 4.75, "PBEsol": 5.19, "LDA": 5.21, "HSE06": 4.42}, "Hill_bulk_and_shear_moduli_GPa": {"r²SCAN+rVV10": [157, 92]}, "gap_eV": {"r²SCAN+rVV10": 3.93, "r²SCAN": 3.9, "PBEsol": 3.39, "LDA": 3.4, "HSE06": 5.04}, "lattice_constants_A": {"r²SCAN+rVV10": [5.274, 5.125, 5.246], "r²SCAN": [5.327, 5.155, 5.239], "PBEsol": [5.295, 5.133, 5.228], "LDA": [5.23, 5.084, 5.196], "HSE06": [5.341, 5.164, 5.216]}, "what_explains_them_in_r²SCAN+rVV10": {"angles_deg": [90.0, 90.0, 98.9], "volume_per_cation_site_A3": 35.02, "density_g_per_cm3": 8.317, "by_element": {"Gd": {"coordination": 6.7, "bond_A": 2.275, "bader_charge_e": 2.19, "mean_born_charge_e": 3.99, "shift_against_O_pm_per_MV_per_cm": 0.49}, "Hf": {"coordination": 6.7, "bond_A": 2.132, "bader_charge_e": 2.72, "mean_born_charge_e": 5.22, "shift_against_O_pm_per_MV_per_cm": 0.58}, "Zr": {"coordination": 6.7, "bond_A": 2.142, "bader_charge_e": 2.68, "mean_born_charge_e": 5.28, "shift_against_O_pm_per_MV_per_cm": 0.59}, "Ta": {"coordination": 6.5, "bond_A": 2.044, "bader_charge_e": 3.03, "mean_born_charge_e": 6.26, "shift_against_O_pm_per_MV_per_cm": 0.56}, "O": {"coordination": 3.3, "bond_A": 2.133, "bader_charge_e": -1.34, "mean_born_charge_e": -2.61}}, "largest_shear_stress_that_the_held_shape_leaves_GPa": 0.8, "effective_polar_frequency_per_cm": 332, "ions'_part_of_the_permittivity_33": {"linear": 15.9, "between fields of ±1 MV/cm": 15.9}}}}, "changes": {"from": "Hf0.5Zr0.5O2, stress-free", "the polar phase's mean static permittivity": {"r²SCAN+rVV10": 1.8, "r²SCAN": 2.4, "PBEsol": 1.9, "LDA": 1.6, "HSE06": 2.6, "methods_agree_on_the_sign": "yes"}, "the polar phase's e33, in C/m²": {"r²SCAN+rVV10": -0.35, "r²SCAN": -0.43, "PBEsol": -0.26, "LDA": -0.26, "HSE06": -0.44, "methods_agree_on_the_sign": "yes"}, "the polar phase's d33 with its plane clamped, in pm/V": {"r²SCAN+rVV10": -1.39, "r²SCAN": -1.58, "PBEsol": -1.08, "LDA": -1.11, "HSE06": -1.59, "methods_agree_on_the_sign": "yes"}, "the tetragonal phase's mean static permittivity": {"r²SCAN+rVV10": -21.7, "r²SCAN": -29.9, "PBEsol": -23.9, "LDA": -11.9, "HSE06": -16.9, "methods_agree_on_the_sign": "yes"}, "the monoclinic phase's mean static permittivity": {"r²SCAN+rVV10": 1.2, "r²SCAN": 1.4, "PBEsol": 1.2, "LDA": 1.0, "HSE06": 1.3, "methods_agree_on_the_sign": "yes"}}, "r²SCAN+rVV10_structure_of_the_polar_phase": {"cell_A": [[10.543, 0.0, 0.0], [0.0, 10.142, 0.0], [0.0, 0.0, 10.189]], "fractional_positions": {"Gd": "0.9890 0.9939 0.9971; 0.5109 0.7572 0.7479; 0.4857 0.4956 0.4993; 0.2400 0.2531 0.0039", "Hf": "0.9812 0.9933 0.4983; 0.0127 0.7588 0.2485; 0.9837 0.4942 0.4990; 0.0161 0.2594 0.7456; 0.7328 0.7636 0.4993; 0.7350 0.2583 0.4981; 0.5174 0.7589 0.2511; 0.4855 0.4919 0.0004; 0.5140 0.2589 0.7504; 0.2643 0.9875 0.2514; 0.2350 0.7551 0.0010; 0.2321 0.7631 0.5023", "Zr": "0.0117 0.7568 0.7456; 0.9876 0.4925 0.9996; 0.0166 0.2589 0.2532; 0.7634 0.9920 0.7515; 0.7648 0.9901 0.2502; 0.7359 0.7605 0.0022; 0.7672 0.4922 0.2453; 0.7340 0.2571 0.9991; 0.4822 0.9854 0.0025; 0.4850 0.9942 0.5025; 0.2627 0.9900 0.7500; 0.2333 0.2594 0.5013", "Ta": "0.7690 0.4899 0.7501; 0.5187 0.2564 0.2488; 0.2660 0.4883 0.7544; 0.2662 0.4934 0.2499", "O": "0.8636 0.8461 0.8673; 0.8815 0.8587 0.6219; 0.8675 0.8566 0.3748; 0.8760 0.8476 0.1298; 0.9327 0.5821 0.8103; 0.8132 0.5910 0.5789; 0.9333 0.5920 0.3223; 0.8180 0.5882 0.0667; 0.8606 0.3604 0.8699; 0.8852 0.3600 0.6238; 0.8638 0.3599 0.3763; 0.8856 0.3585 0.1233; 0.9220 0.0991 0.8072; 0.8145 0.0926 0.5623; 0.9306 0.0907 0.3209; 0.8022 0.0909 0.0733; 0.6236 0.8968 0.8803; 0.6351 0.9089 0.6195; 0.6164 0.8970 0.3731; 0.6288 0.8922 0.1277; 0.6910 0.6409 0.8199; 0.5680 0.6810 0.5501; 0.6835 0.6582 0.3172; 0.5673 0.6577 0.0672; 0.6162 0.3972 0.8724; 0.6462 0.3941 0.6309; 0.6135 0.3821 0.3639; 0.6352 0.3903 0.1231; 0.6749 0.1599 0.8235; 0.5632 0.1693 0.5684; 0.6785 0.1610 0.3166; 0.5569 0.1643 0.0803; 0.3604 0.8615 0.8811; 0.3727 0.8644 0.6186; 0.3669 0.8584 0.3736; 0.3851 0.8416 0.1255; 0.4198 0.5816 0.8289; 0.3075 0.5994 0.5927; 0.4235 0.5916 0.3027; 0.3103 0.5812 0.0733; 0.3688 0.3609 0.8684; 0.3736 0.3540 0.6308; 0.3574 0.3565 0.3642; 0.3960 0.3616 0.1341; 0.4276 0.0959 0.8256; 0.3170 0.0941 0.5684; 0.4358 0.1031 0.3188; 0.3182 0.0701 0.0793; 0.1217 0.8769 0.8673; 0.1283 0.8971 0.6210; 0.1138 0.8885 0.3749; 0.1411 0.8828 0.1311; 0.1810 0.6431 0.8212; 0.0635 0.6638 0.5629; 0.1856 0.6498 0.3183; 0.0620 0.6633 0.0661; 0.1172 0.3968 0.8687; 0.1350 0.4018 0.6273; 0.1192 0.3997 0.3776; 0.1355 0.4119 0.1354; 0.1694 0.1500 0.8130; 0.0625 0.1665 0.5643; 0.1830 0.1552 0.3223; 0.0593 0.1737 0.0829"}}, "notes_on_the_results": {"doubts": ["In r²SCAN+rVV10, r²SCAN, PBEsol and HSE06 the tetragonal cell has distorted with the cell's own period, and only 71 to 79% of the Hf and Zr that could have eight bonds keep them. That can halve its permittivity."]}, "run_times": ["one phase's search with PET-MAD, and its r²SCAN+rVV10 relaxations in our DFT code, 3 runs (96 atoms): 274 to 429 s each on 4 vCPUs (AMD EPYC).", "one phase's search with PET-MAD, and its r²SCAN+rVV10 relaxations in our DFT code, 3 runs (96 atoms): 217 to 336 s each on 8 vCPUs (AMD EPYC).", "r²SCAN+rVV10 relaxations and responses to fields and strains, for 3 phases, in our DFT code (96 atoms): 2,606 s on 16 vCPUs (AMD EPYC).", "the phases relaxed again in r²SCAN, in our DFT code, with steps from PET-MAD (96 atoms): 171 s on 8 vCPUs (AMD EPYC).", "r²SCAN relaxations and responses to fields and strains, for 3 phases, in our DFT code (96 atoms): 1,461 s on 16 vCPUs (AMD EPYC).", "the phases relaxed again in PBEsol, in our DFT code, with steps from PET-MAD (96 atoms): 99 s on 8 vCPUs (AMD EPYC).", "PBEsol relaxations and responses to fields and strains, for 3 phases, in our DFT code (96 atoms): 1,274 s on 16 vCPUs (AMD EPYC).", "the phases relaxed again in LDA, in our DFT code, with steps from PET-MAD (96 atoms): 126 s on 8 vCPUs (AMD EPYC).", "LDA relaxations and responses to fields and strains, for 3 phases, in our DFT code (96 atoms): 1,220 s on 16 vCPUs (AMD EPYC).", "HSE06 relaxations and responses to fields and strains, for 3 phases, in our DFT code (96 atoms): 536 s on one H200."]}